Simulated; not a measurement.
{"formula": "CdAl2B28", "space_group": "P1", "property": "electric field gradients and quadrupole couplings", "method": {"name": "r²SCAN", "program": "dft", "known_error": "In our tests on 74 crystals, 83 quadrupole couplings of various elements lay typically 10% from the measured ones, and within 25% four times in five, though small ones can be far off."}, "notes": ["The gradients are for atoms at rest. Vzz is the tensor's principal value of largest size. A coupling is the size of eQVzz/h, for the isotope's tabulated quadrupole moment Q (Stone, IAEA, INDC(NDS)-0833, 2021). A site's number counts its element's sites in the structure's order."], "caution": "Some of these results are doubtful; see the notes after them.", "structure": {"cell": {"a": 7.191, "b": 7.194, "c": 10.969, "alpha": 102.58, "beta": 101.27, "gamma": 111.39}, "sites": [["Cd", "1a", 0.0003, -0.0018, -0.0022], ["Cd", "1a", 0.1972, 0.4737, 0.2733], ["Al", "1a", 0.5546, 0.1791, 0.6173], ["Al", "1a", 0.5804, 0.4687, 0.8862], ["Al", "1a", 0.6136, 0.7639, 0.1507], ["Al", "1a", 0.9358, 0.5231, 0.5787], ["B", "1a", 0.1918, 0.0953, 0.2741], ["B", "1a", 0.1915, 0.2524, 0.4332], ["B", "1a", 0.1929, 0.5961, 0.774], ["B", "1a", 0.1945, 0.7539, 0.9315], ["B", "1a", 0.2122, 0.1089, 0.5481], ["B", "1a", 0.2147, 0.3574, 0.7979], ["B", "1a", 0.2169, 0.6091, 0.0483], ["B", "1a", 0.2214, 0.8632, 0.2993], ["B", "1a", 0.2301, 0.3684, 0.9654], ["B", "1a", 0.2349, 0.8722, 0.4669], ["B", "1a", 0.3511, 0.1117, 0.4235], ["B", "1a", 0.3476, 0.6083, 0.9269], ["B", "1a", 0.3614, 0.2745, 0.7083], ["B", "1a", 0.3624, 0.6746, 0.6779], ["B", "1a", 0.3653, 0.5193, 0.5247], ["B", "1a", 0.3635, 0.7767, 0.2095], ["B", "1a", 0.3671, 0.0175, 0.0238], ["B", "1a", 0.3682, 0.1774, 0.1827], ["B", "1a", 0.399, 0.2844, 0.0499], ["B", "1a", 0.4028, 0.7885, 0.5505], ["B", "1a", 0.5021, 0.0147, 0.1796], ["B", "1a", 0.5051, 0.5139, 0.6772], ["B", "1a", 0.5544, 0.1866, 0.9677], ["B", "1a", 0.5579, 0.4389, 0.2189], ["B", "1a", 0.5644, 0.6764, 0.3109], ["B", "1a", 0.5578, 0.9371, 0.7199], ["B", "1a", 0.5618, 0.6937, 0.4697], ["B", "1a", 0.5624, 0.1738, 0.8078], ["B", "1a", 0.6179, 0.7814, 0.9593], ["B", "1a", 0.6216, 0.5228, 0.5495], ["B", "1a", 0.6267, 0.2852, 0.4592], ["B", "1a", 0.6229, 0.7679, 0.7983], ["B", "1a", 0.624, 0.0206, 0.0496], ["B", "1a", 0.6271, 0.2687, 0.2996], ["B", "1a", 0.6783, 0.4419, 0.0918], ["B", "1a", 0.6843, 0.9468, 0.5901], ["B", "1a", 0.7817, 0.1711, 0.2187], ["B", "1a", 0.7858, 0.6779, 0.7182], ["B", "1a", 0.8204, 0.1876, 0.5568], ["B", "1a", 0.8168, 0.4393, 0.2443], ["B", "1a", 0.8156, 0.2797, 0.0852], ["B", "1a", 0.8192, 0.7855, 0.5884], ["B", "1a", 0.821, 0.6818, 0.0599], ["B", "1a", 0.8178, 0.9422, 0.7446], ["B", "1a", 0.8327, 0.8489, 0.3457], ["B", "1a", 0.8329, 0.3508, 0.8401], ["B", "1a", 0.9499, 0.0877, 0.3033], ["B", "1a", 0.9559, 0.5927, 0.8023], ["B", "1a", 0.9634, 0.0981, 0.4696], ["B", "1a", 0.9674, 0.3479, 0.7213], ["B", "1a", 0.9681, 0.5976, 0.969], ["B", "1a", 0.9702, 0.8499, 0.2232], ["B", "1a", 0.9895, 0.2055, 0.8357], ["B", "1a", 0.9921, 0.7063, 0.3371], ["B", "1a", 0.9891, 0.3634, 0.9924], ["B", "1a", 0.9948, 0.8595, 0.4946]], "relaxed_in": "r²SCAN", "starting_structure": "a guess, made by putting other elements into another crystal's structure, and relaxing or resizing it with learned potentials"}, "values": {"sites": {"Cd1": {"Vzz_1e21_V_per_m2": 9.6, "asymmetry": 0.35}, "Cd2": {"Vzz_1e21_V_per_m2": 11.7, "asymmetry": 0.7}, "Al1": {"Vzz_1e21_V_per_m2": 5.16, "asymmetry": 0.74, "Vzz_axis": "at 83° to its shortest bond (to B)", "isotope": "27Al", "quadrupole_coupling_size_MHz": 18.3, "highest_NQR_line_MHz": 5.05}, "Al2": {"Vzz_1e21_V_per_m2": 4.8, "asymmetry": 0.89, "Vzz_axis": "at 89° to its shortest bond (to B)", "isotope": "27Al", "quadrupole_coupling_size_MHz": 17.0, "highest_NQR_line_MHz": 4.58}, "Al3": {"Vzz_1e21_V_per_m2": 5.19, "asymmetry": 0.82, "Vzz_axis": "at 82° to its shortest bond (to B)", "isotope": "27Al", "quadrupole_coupling_size_MHz": 18.4, "highest_NQR_line_MHz": 5.02}, "Al4": {"Vzz_1e21_V_per_m2": 3.65, "asymmetry": 0.09, "Vzz_axis": "at 81° to its shortest bond (to B)", "isotope": "27Al", "quadrupole_coupling_size_MHz": 12.9, "highest_NQR_line_MHz": 3.88}, "B1": {"Vzz_1e21_V_per_m2": -0.85, "asymmetry": 0.51, "isotope": "11B", "quadrupole_coupling_size_MHz": 0.832, "highest_NQR_line_MHz": 0.434}, "B2": {"Vzz_1e21_V_per_m2": -0.8, "asymmetry": 0.59, "isotope": "11B", "quadrupole_coupling_size_MHz": 0.783, "highest_NQR_line_MHz": 0.414}, "B3": {"Vzz_1e21_V_per_m2": -0.71, "asymmetry": 0.1, "isotope": "11B", "quadrupole_coupling_size_MHz": 0.701, "highest_NQR_line_MHz": 0.351}, "B4": {"Vzz_1e21_V_per_m2": -0.98, "asymmetry": 0.1, "isotope": "11B", "quadrupole_coupling_size_MHz": 0.965, "highest_NQR_line_MHz": 0.483}, "B5": {"Vzz_1e21_V_per_m2": -0.82, "asymmetry": 0.15, "isotope": "11B", "quadrupole_coupling_size_MHz": 0.807, "highest_NQR_line_MHz": 0.405}, "B6": {"Vzz_1e21_V_per_m2": -0.96, "asymmetry": 0.13, "isotope": "11B", "quadrupole_coupling_size_MHz": 0.941, "highest_NQR_line_MHz": 0.472}, "B7": {"Vzz_1e21_V_per_m2": -1.29, "asymmetry": 0.27, "isotope": "11B", "quadrupole_coupling_size_MHz": 1.27, "highest_NQR_line_MHz": 0.641}, "B8": {"Vzz_1e21_V_per_m2": -1.14, "asymmetry": 0.48, "isotope": "11B", "quadrupole_coupling_size_MHz": 1.12, "highest_NQR_line_MHz": 0.58}, "B9": {"Vzz_1e21_V_per_m2": -1.22, "asymmetry": 0.3, "isotope": "11B", "quadrupole_coupling_size_MHz": 1.19, "highest_NQR_line_MHz": 0.606}, "B10": {"Vzz_1e21_V_per_m2": -1.19, "asymmetry": 0.34, "isotope": "11B", "quadrupole_coupling_size_MHz": 1.17, "highest_NQR_line_MHz": 0.596}, "B11": {"Vzz_1e21_V_per_m2": -0.45, "asymmetry": 0.67, "isotope": "11B", "quadrupole_coupling_size_MHz": 0.441, "highest_NQR_line_MHz": 0.236}, "B12": {"Vzz_1e21_V_per_m2": -0.57, "asymmetry": 0.79, "isotope": "11B", "quadrupole_coupling_size_MHz": 0.564, "highest_NQR_line_MHz": 0.31}, "B13": {"Vzz_1e21_V_per_m2": 0.85, "asymmetry": 0.7, "isotope": "11B", "quadrupole_coupling_size_MHz": 0.831, "highest_NQR_line_MHz": 0.448}, "B14": {"Vzz_1e21_V_per_m2": -0.72, "asymmetry": 0.8, "isotope": "11B", "quadrupole_coupling_size_MHz": 0.702, "highest_NQR_line_MHz": 0.387}, "B15": {"Vzz_1e21_V_per_m2": -0.94, "asymmetry": 0.5, "isotope": "11B", "quadrupole_coupling_size_MHz": 0.92, "highest_NQR_line_MHz": 0.479}, "B16": {"Vzz_1e21_V_per_m2": 0.86, "asymmetry": 0.82, "isotope": "11B", "quadrupole_coupling_size_MHz": 0.842, "highest_NQR_line_MHz": 0.466}, "B17": {"Vzz_1e21_V_per_m2": -0.9, "asymmetry": 0.58, "isotope": "11B", "quadrupole_coupling_size_MHz": 0.88, "highest_NQR_line_MHz": 0.464}, "B18": {"Vzz_1e21_V_per_m2": -0.8, "asymmetry": 0.6, "isotope": "11B", "quadrupole_coupling_size_MHz": 0.781, "highest_NQR_line_MHz": 0.413}, "B19": {"Vzz_1e21_V_per_m2": -1.16, "asymmetry": 0.3, "isotope": "11B", "quadrupole_coupling_size_MHz": 1.14, "highest_NQR_line_MHz": 0.579}, "B20": {"Vzz_1e21_V_per_m2": -1.25, "asymmetry": 0.28, "isotope": "11B", "quadrupole_coupling_size_MHz": 1.22, "highest_NQR_line_MHz": 0.62}, "B21": {"Vzz_1e21_V_per_m2": -0.79, "asymmetry": 0.27, "isotope": "11B", "quadrupole_coupling_size_MHz": 0.779, "highest_NQR_line_MHz": 0.394}, "B22": {"Vzz_1e21_V_per_m2": -0.78, "asymmetry": 0.58, "isotope": "11B", "quadrupole_coupling_size_MHz": 0.764, "highest_NQR_line_MHz": 0.403}, "B23": {"Vzz_1e21_V_per_m2": -0.92, "asymmetry": 0.31, "isotope": "11B", "quadrupole_coupling_size_MHz": 0.905, "highest_NQR_line_MHz": 0.46}, "B24": {"Vzz_1e21_V_per_m2": -1.24, "asymmetry": 0.4, "isotope": "11B", "quadrupole_coupling_size_MHz": 1.21, "highest_NQR_line_MHz": 0.622}, "B25": {"Vzz_1e21_V_per_m2": 0.91, "asymmetry": 0.79, "isotope": "11B", "quadrupole_coupling_size_MHz": 0.897, "highest_NQR_line_MHz": 0.493}, "B26": {"Vzz_1e21_V_per_m2": -0.86, "asymmetry": 0.19, "isotope": "11B", "quadrupole_coupling_size_MHz": 0.842, "highest_NQR_line_MHz": 0.424}, "B27": {"Vzz_1e21_V_per_m2": -1.18, "asymmetry": 0.45, "isotope": "11B", "quadrupole_coupling_size_MHz": 1.16, "highest_NQR_line_MHz": 0.597}, "B28": {"Vzz_1e21_V_per_m2": 0.82, "asymmetry": 0.71, "isotope": "11B", "quadrupole_coupling_size_MHz": 0.806, "highest_NQR_line_MHz": 0.435}, "B29": {"Vzz_1e21_V_per_m2": 0.89, "asymmetry": 0.61, "isotope": "11B", "quadrupole_coupling_size_MHz": 0.877, "highest_NQR_line_MHz": 0.465}, "B30": {"Vzz_1e21_V_per_m2": -0.92, "asymmetry": 0.81, "isotope": "11B", "quadrupole_coupling_size_MHz": 0.902, "highest_NQR_line_MHz": 0.498}, "B31": {"Vzz_1e21_V_per_m2": -0.91, "asymmetry": 0.67, "isotope": "11B", "quadrupole_coupling_size_MHz": 0.892, "highest_NQR_line_MHz": 0.478}, "B32": {"Vzz_1e21_V_per_m2": -0.82, "asymmetry": 0.93, "isotope": "11B", "quadrupole_coupling_size_MHz": 0.801, "highest_NQR_line_MHz": 0.455}, "B33": {"Vzz_1e21_V_per_m2": -0.65, "asymmetry": 0.64, "isotope": "11B", "quadrupole_coupling_size_MHz": 0.635, "highest_NQR_line_MHz": 0.339}, "B34": {"Vzz_1e21_V_per_m2": -1.04, "asymmetry": 0.53, "isotope": "11B", "quadrupole_coupling_size_MHz": 1.02, "highest_NQR_line_MHz": 0.533}, "B35": {"Vzz_1e21_V_per_m2": -0.4, "asymmetry": 0.78, "isotope": "11B", "quadrupole_coupling_size_MHz": 0.393, "highest_NQR_line_MHz": 0.215}, "B36": {"Vzz_1e21_V_per_m2": -0.57, "asymmetry": 0.66, "isotope": "11B", "quadrupole_coupling_size_MHz": 0.559, "highest_NQR_line_MHz": 0.299}, "B37": {"Vzz_1e21_V_per_m2": -1.23, "asymmetry": 0.22, "isotope": "11B", "quadrupole_coupling_size_MHz": 1.2, "highest_NQR_line_MHz": 0.606}, "B38": {"Vzz_1e21_V_per_m2": -0.97, "asymmetry": 0.22, "isotope": "11B", "quadrupole_coupling_size_MHz": 0.954, "highest_NQR_line_MHz": 0.481}, "B39": {"Vzz_1e21_V_per_m2": -0.86, "asymmetry": 0.64, "isotope": "11B", "quadrupole_coupling_size_MHz": 0.84, "highest_NQR_line_MHz": 0.447}, "B40": {"Vzz_1e21_V_per_m2": -0.9, "asymmetry": 0.4, "isotope": "11B", "quadrupole_coupling_size_MHz": 0.884, "highest_NQR_line_MHz": 0.454}, "B41": {"Vzz_1e21_V_per_m2": -0.86, "asymmetry": 0.55, "isotope": "11B", "quadrupole_coupling_size_MHz": 0.84, "highest_NQR_line_MHz": 0.441}, "B42": {"Vzz_1e21_V_per_m2": -0.63, "asymmetry": 0.11, "isotope": "11B", "quadrupole_coupling_size_MHz": 0.622, "highest_NQR_line_MHz": 0.312}, "B43": {"Vzz_1e21_V_per_m2": 0.94, "asymmetry": 0.64, "isotope": "11B", "quadrupole_coupling_size_MHz": 0.922, "highest_NQR_line_MHz": 0.491}, "B44": {"Vzz_1e21_V_per_m2": -0.9, "asymmetry": 0.4, "isotope": "11B", "quadrupole_coupling_size_MHz": 0.883, "highest_NQR_line_MHz": 0.453}, "B45": {"Vzz_1e21_V_per_m2": -0.81, "asymmetry": 0.4, "isotope": "11B", "quadrupole_coupling_size_MHz": 0.793, "highest_NQR_line_MHz": 0.407}, "B46": {"Vzz_1e21_V_per_m2": -0.74, "asymmetry": 0.44, "isotope": "11B", "quadrupole_coupling_size_MHz": 0.73, "highest_NQR_line_MHz": 0.376}, "B47": {"Vzz_1e21_V_per_m2": -1.2, "asymmetry": 0.3, "isotope": "11B", "quadrupole_coupling_size_MHz": 1.18, "highest_NQR_line_MHz": 0.597}, "B48": {"Vzz_1e21_V_per_m2": -0.98, "asymmetry": 0.27, "isotope": "11B", "quadrupole_coupling_size_MHz": 0.965, "highest_NQR_line_MHz": 0.489}, "B49": {"Vzz_1e21_V_per_m2": -1.1, "asymmetry": 0.75, "isotope": "11B", "quadrupole_coupling_size_MHz": 1.08, "highest_NQR_line_MHz": 0.589}, "B50": {"Vzz_1e21_V_per_m2": -1.05, "asymmetry": 0.71, "isotope": "11B", "quadrupole_coupling_size_MHz": 1.03, "highest_NQR_line_MHz": 0.556}, "B51": {"Vzz_1e21_V_per_m2": -0.78, "asymmetry": 0.73, "isotope": "11B", "quadrupole_coupling_size_MHz": 0.767, "highest_NQR_line_MHz": 0.417}, "B52": {"Vzz_1e21_V_per_m2": -0.51, "asymmetry": 0.48, "isotope": "11B", "quadrupole_coupling_size_MHz": 0.505, "highest_NQR_line_MHz": 0.262}, "B53": {"Vzz_1e21_V_per_m2": -1.05, "asymmetry": 0.52, "isotope": "11B", "quadrupole_coupling_size_MHz": 1.03, "highest_NQR_line_MHz": 0.538}, "B54": {"Vzz_1e21_V_per_m2": -0.79, "asymmetry": 0.4, "isotope": "11B", "quadrupole_coupling_size_MHz": 0.776, "highest_NQR_line_MHz": 0.398}, "B55": {"Vzz_1e21_V_per_m2": -0.87, "asymmetry": 0.56, "isotope": "11B", "quadrupole_coupling_size_MHz": 0.854, "highest_NQR_line_MHz": 0.449}, "B56": {"Vzz_1e21_V_per_m2": -0.61, "asymmetry": 0.93, "isotope": "11B", "quadrupole_coupling_size_MHz": 0.597, "highest_NQR_line_MHz": 0.339}}}, "ground_state": {"method": "r²SCAN", "program": "dft", "energy_above_hull_meV_per_atom": 0, "magnetic_order": "none"}, "notes_on_the_results": {"notes": ["By Löwdin's projections, Al1's p orbital along the axis of Vzz holds 0.35 electrons, and the two across it 0.49 each on average; Al2's p orbital along the axis of Vzz holds 0.36 electrons, and the two across it 0.49 each on average; Al3's p orbital along the axis of Vzz holds 0.35 electrons, and the two across it 0.49 each on average. These counts move charge from anions to cations, so they compare only between sites with like neighbours, and to about 0.03 electron. In our tests an imbalance of under 0.2 electron followed the gradient poorly.", "Where the asymmetry is near 1, Vzz's sign and axis say little.", "The remaining notes are on the crystal's structure and ground state.", "At its size, the gap in r²SCAN is typically 20 to 40% too narrow, by our tests, and can be under half the real one."]}, "run_times": {"this_property": ["r²SCAN single point with electric field gradients (62 atoms, 100 k-points): 53 s on 16 vCPUs (Intel Xeon).", "r²SCAN single point (62 atoms, 100 k-points): 1.9 min on 16 vCPUs (Intel Xeon).", "Together these used 45 vCPU-minutes."]}}